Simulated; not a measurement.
{"formula": "PdAu2Zn8", "space_group": "Imm2", "property": "electric field gradients and quadrupole couplings", "method": {"name": "r²SCAN", "program": "our DFT code", "known_error": "These runs use's own PAW data, which differ from the ground state's."}, "notes": ["The gradients are for atoms at rest. Vzz is the tensor's principal value of largest size. A coupling is the size of eQVzz/h, for the isotope's tabulated quadrupole moment Q (Stone, IAEA, INDC(NDS)-0833, 2021). A site's number counts its element's sites in the structure's order.", "Spin–orbit coupling is left out, which can move the gradients at and beside Au. In our tests it moved some heavy elements' by next to nothing, and Bi's in Bi₂Se₃ by over half."], "caution": "Some of these results are doubtful; see the notes after them.", "values": {"sites": {"Pd": {"Vzz_1e21_V_per_m2": 2.11, "asymmetry": 0.82, "isotope": "105Pd", "quadrupole_coupling_size_MHz": 33.6, "highest_NQR_line_MHz": 9.15}, "Au": {"Vzz_1e21_V_per_m2": 11.9, "asymmetry": 0.98, "isotope": "197Au", "quadrupole_coupling_size_MHz": 157, "highest_NQR_line_MHz": 90.2}, "Zn1": {"Vzz_1e21_V_per_m2": 1.5, "asymmetry": 0.61, "isotope": "67Zn", "quadrupole_coupling_size_MHz": 4.43, "highest_NQR_line_MHz": 1.25}, "Zn2": {"Vzz_1e21_V_per_m2": -4.17, "asymmetry": 0.23, "isotope": "67Zn", "quadrupole_coupling_size_MHz": 12.3, "highest_NQR_line_MHz": 3.65}, "Zn3": {"Vzz_1e21_V_per_m2": -1.94, "asymmetry": 0.15, "isotope": "67Zn", "quadrupole_coupling_size_MHz": 5.71, "highest_NQR_line_MHz": 1.71}, "Zn4": {"Vzz_1e21_V_per_m2": 2.76, "asymmetry": 0.77, "isotope": "67Zn", "quadrupole_coupling_size_MHz": 8.15, "highest_NQR_line_MHz": 2.24}, "Zn5": {"Vzz_1e21_V_per_m2": 6.56, "asymmetry": 0.24, "isotope": "67Zn", "quadrupole_coupling_size_MHz": 19.3, "highest_NQR_line_MHz": 5.74}}}, "structure": {"cell": {"a": 4.187, "b": 12.259, "c": 6.51}, "sites": [["Pd", "2a", 0, 0, 0], ["Au", "4d", 0, 0.3519, 0.0535], ["Zn", "2a", 0, 0, 0.5819], ["Zn", "2b", 0, 0.5, 0.7721], ["Zn", "4d", 0, 0.16, 0.2689], ["Zn", "4d", 0, 0.1916, 0.7827], ["Zn", "4d", 0, 0.3745, 0.4656]], "relaxed_in": "r²SCAN", "starting_structure": "a calculated one from the Alexandria database"}, "ground_state": {"method": "r²SCAN", "program": "our DFT code", "energy_above_hull_meV_per_atom": 54, "magnetic_order": "none"}, "notes_on_the_results": {"notes": ["By Löwdin's projections in our DFT code, Au's d orbitals hold 9.77 electrons, and dxy + dx²−y² − (dxz + dyz)/2 − dz² is −0.03, with z along the axis of Vzz. These counts move charge from anions to cations, so they compare only between sites with like neighbours, and to about 0.03 electron. A positive imbalance makes Vzz more positive, but uneven p orbitals, which aren't counted, often outweigh it.", "The gradient at Pd is what is left of large parts that cancel. In our repeats of gradients over 0.3 × 10²¹ V/m² that passed our other checks, our DFT code's and VASP's sizes differed by over a quarter at 3 of 36 sites of Pd.", "The gradient at Au is less sure than the known error says. Those of linear gold(I) were 11 to 38% too small, and those of square-planar gold(III) up to 1.9 mm/s off, most of all where the measured one is near zero.", "At Pd, Zn1, Zn2, Zn3, Zn4 and Zn5, a coarser mesh of k-points may change the gradient by up to a quarter, or by 0.04 × 10²¹ V/m² where it is small.", "Where the asymmetry is near 1, Vzz's sign and axis say little.", "The remaining notes are on the crystal's structure and ground state.", "The crystal's relaxation began in space group C2 with 11 atoms in the primitive cell, and ended within 0.03 Å of the higher symmetry of space group Imm2."]}, "run_times": {"this_property": ["Our DFT code, r²SCAN single point with electric field gradients (11 atoms, 1,152 k-points): 4.2 min on 4 vCPUs (Intel Xeon).", "Our DFT code, r²SCAN single point with electric field gradients on a coarser k-mesh as a check (11 atoms, 512 k-points): 28 s on 4 vCPUs (AMD EPYC).", "Our DFT code, r²SCAN single point (11 atoms, 512 k-points): 37 s on 16 vCPUs (Intel Xeon).", "Together these used 28 vCPU-minutes."]}}